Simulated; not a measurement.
{"formula": "(H3O)In(HPO3)2", "space_group": "P6_3mc", "property": "electronic permittivity and Born charges", "method": {"name": "HSE06 perturbation theory, with the ions held, on the structure from r²SCAN+rVV10", "program": "dft", "known_error": "In our tests of HSE06 on 19 crystals without moments, the electronic permittivity was typically 2% from the measured one, and at worst 35% too low, but no tested crystal was molecular or hydrogen-bonded."}, "notes": ["The indices and the reflectance, at normal incidence, hold well below the gap and above the vibrations, and the polarisability is by Clausius and Mossotti's relation. A single permittivity is a mean over directions, and the single index and the reflectance follow from the mean electronic permittivity. The principal indices are listed lowest first, and the birefringence is their spread.", "Tensors have x along a and y in the plane of a and b, and a Born tensor is that of the atom at its site's listed position, with a row for each direction of the field. An element's sites are numbered in the structure's order.", "The remaining notes are on the crystal's structure and ground state.", "The gap in r²SCAN+rVV10 is typically 20 to 30% too narrow, by our tests."], "caution": "Some of these results are doubtful; see the notes after them.", "structure": {"cell": {"a": 5.52, "c": 12.239}, "sites": [["In", "2b", "1/3", "2/3", 0], ["H", "2a", 0, 0, 0.0477], ["H", "2b", "1/3", "2/3", 0.7421], ["H", "6c", 0.2346, 0.7654, 0.3335], ["P", "2a", 0, 0, 0.4336], ["P", "2b", "1/3", "2/3", 0.6285], ["O", "2b", "1/3", "2/3", 0.3091], ["O", "6c", 0.1515, 0.8485, 0.8916], ["O", "6c", 0.4858, 0.5142, 0.5941]], "relaxed_in": "r²SCAN+rVV10", "starting_structure": "a measured one from the Crystallography Open Database"}, "values": {"electronic_permittivity": 2.52, "refractive_index": 1.59, "principal_refractive_indices": [1.521, 1.618, 1.618], "birefringence": 0.098, "reflectance_below_the_gap": 0.051, "electronic_polarisability_Å3_per_formula_unit": 12.9, "electronic_permittivity_tensor": [[2.62, 0, 0], [0, 2.62, 0], [0, 0, 2.31]], "born_charges_e": [{"site": "In", "mean": 3.49, "tensor": [[3.85, 0, 0], [0, 3.85, 0], [0, 0, 2.75]]}, {"site": "H1", "mean": -0.15, "tensor": [[-0.17, 0, 0], [0, -0.17, 0], [0, 0, -0.11]]}, {"site": "H2", "mean": -0.2, "tensor": [[-0.2, 0, 0], [0, -0.2, 0], [0, 0, -0.19]]}, {"site": "H3", "mean": 0.7, "tensor": [[0.94, -0.26, -0.2], [-0.26, 0.64, 0.12], [-0.2, 0.11, 0.52]]}, {"site": "P1", "mean": 2.75, "tensor": [[3.4, 0, 0], [0, 3.4, 0], [0, 0, 1.45]]}, {"site": "P2", "mean": 3.04, "tensor": [[3.51, 0, 0], [0, 3.51, 0], [0, 0, 2.08]]}, {"site": "O1", "mean": -0.82, "tensor": [[-0.99, 0, 0], [0, -0.99, 0], [0, 0, -0.5]]}, {"site": "O2", "mean": -1.69, "tensor": [[-2.26, 0.5, 0.15], [0.5, -1.68, -0.09], [0.01, -0.01, -1.11]]}, {"site": "O3", "mean": -1.71, "tensor": [[-2.35, 0.69, 0.61], [0.69, -1.55, -0.35], [0.52, -0.3, -1.23]]}]}, "ground_state": {"method": "r²SCAN+rVV10", "program": "dft", "energy_above_hull_meV_per_atom": 55, "magnetic_order": "none"}, "notes_on_the_results": {"notes": ["The structure's stability wasn't tested in HSE06. In r²SCAN+rVV10 a vibration at Γ is imaginary, at 519i cm⁻¹.", "The remaining notes are on the crystal's structure and ground state.", "Its cell's c ends 7% shorter than in the measured structure from which it began. The calculation leaves out thermal and zero-point expansion."]}, "run_times": {"this_property": ["HSE06 single point (30 atoms, 18 k-points): 25 s on 16 vCPUs (Intel Xeon).", "HSE06 DFPT permittivity and Born charges with their ground state (30 atoms, 18 k-points, further k-points of its own for the field's response): 2.7 min on 16 vCPUs (Intel Xeon).", "Together these used 50 vCPU-minutes."]}}